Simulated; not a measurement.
{"material": "NiAs on BeTe(001)", "family": "semiconductors under one contact", "design": {"semiconductor": "BeTe", "face": "(001)", "contact": "NiAs"}, "name": "NiAs on BeTe(001)", "semiconductor": "BeTe", "semiconductor_face": "(001)", "contact": "NiAs", "contact_structure": "NiAs type", "contact_space_group": "P6_3/mmc", "spin": "none, so any magnetic order is left out", "terminating_element": null, "segregated_element": null, "method": "Periodic cells of alternating semiconductor and contact, each with two interfaces and its own orientation of the contact, which takes the strain. The learned potential PET-MAD chose each cell's endings and arrangement. Our DFT code then relaxed all but the semiconductor's middle in r²SCAN (PAW, 480 eV). A barrier joins r²SCAN's Fermi level to the bulk's HSE06 band edges through the electrostatic potential in that middle, with spin–orbit coupling in the valence edge. It and the interface energy are means of the cell's two interfaces. The interface energy is against the bulk semiconductor and the strained contact, whose strain energy is the learned potential's, at the chemical potentials given, which are in the middle of any range that is left free, and against the pure element for any added atoms. That with no reservoir has each cell at the potentials that favour it least, of those that the two crystals allow. A relaxation has settled once its forces are under 0.12 eV/Å and the next step promises under 0.03 eV, or once they are under 0.35 eV/Å and two steps have gained under 0.03 eV.", "check_against_measurements": {"summary": "The calculated electron barriers were compared with 84 published values, for cleanly laid metals and a few silicides on 16 semiconductors, and their difference between two semiconductors under one contact was 0.42 eV off (root mean square), or 0.38 eV without two partly finished cases. Diamond, SiC, GaN and ZnO were then set aside, as their barriers had been 0.6 to 1.2 eV off in separate checks of changing the contact, and on the other eleven it was 0.30 eV off, against 0.58 eV for predicting none, with barriers that were 0.16 eV too low on average, and nearly 0.4 eV on ZnS, ZnTe and CdTe. The difference between two contacts on one III–V crystal was worse than predicting none, and so was that between two nitrides or other such compounds on Si or Ge. On Ge, counting a later comparison, six of the seven contacts that were calculated under 0.35 eV measure 0.49 to 0.60. The ordered alloys, InAs, GaSb, AlSb, AlP, BP, BAs, BeTe, CdSe, the polar faces of CdS, compound contacts on any of these but Si and Ge, hole barriers, interface energies and the effect of changing the face are unchecked.", "properties": {"electron barrier": {"bar": "missed, with an error in a change of 0.42 eV, against a bar of 0.40 and 1.50 for predicting no change, once two partly finished cases are counted", "least_change_taken_as_resolved": "0.45 eV"}}, "failed": {"a barrier's change between two contacts on one III–V crystal": "an error in a change of 0.22 eV, against a bar of 0.40 and 0.17 for predicting no change", "a barrier's change between two nitrides or other such compounds on Si or Ge": "an error in a change of 0.36 eV, against a bar of 0.40 and 0.26 for predicting no change"}}, "notes": ["with one cell, the barrier is that of the arrangement found, and another search could give a different one", "arsenic's chemical potential is against its layers as r²SCAN relaxed them, which lie much further apart than in grey arsenic", "every interface is clean and at 0 K; the search lets the outer 3 to 4 Å of each crystal mix, which for a reactive metal can take up most or all of the contact, as that may be only 11 Å thick", "the search is short and can miss the lowest arrangement, and the barriers have no image lowering or band bending", "the k-mesh is shifted to leave out the zone's centre, so states at a band's very edge aren't sampled; a negative barrier means that the Fermi level lies in the band, and its size is rough", "VASP supplied the band edges' small steps from the k-mesh to the true extrema, and the spin–orbit shift"], "electron_barrier_eV": 1.95, "hole_barrier_eV": 0.46, "hse06_band_gap_eV": 2.41, "interface_energy_J_per_m2": 1.06, "interface_energy_with_no_reservoir_J_per_m2": 1.12, "values_are": "means over the cells", "cells_without_a_result": 0, "barrier_standard_error_eV": 0.14, "barrier_standard_error_is": "from the 0.14 eV by which such a contact's cells usually scatter", "chemical_potentials_against_the_elements_eV": {"Be": -0.47, "Te": -0.47, "Ni": -0.29, "As": -0.29}, "cells": [{"contact_face": "(10-11)", "contact_strains_percent": [4.8, -4.2], "area_angstrom2": 64.1, "formula": "As30Be27Ni30Te28", "electron_barrier_eV": 1.95, "hole_barrier_eV": 0.46, "interface_energy_J_per_m2": 1.06, "rough_electron_barriers_at_the_semiconductors_upper_and_lower_faces_from_the_field_in_its_middle_eV": [1.88, 2.03], "k_mesh": [4, 4, 1], "largest_force_eV_per_angstrom": 0.089, "relaxation_settled": true, "thickest_mixed_layer_angstrom": 0.0, "contact_atoms": 60, "contact_atoms_over_3.6_angstrom_from_the_semiconductors": 39, "structure_from_the_learned_potential": {"lattice_angstrom": [[8.005, 0.0, 0.0], [0.0, 8.005, 0.0], [-3.746, 0.948, 33.481]], "species": ["Ni", "Ni", "Ni", "As", "As", "Ni", "As", "Ni", "Ni", "As", "As", "As", "Ni", "Ni", "Be", "Te", "Te", "Te", "Te", "Be", "Be", "Be", "Be", "Te", "Te", "Te", "Te", "Be", "Be", "Be", "Be", "Te", "Te", "Te", "Te", "Be", "Be", "Be", "Be", "Te", "Te", "Te", "Te", "Be", "Be", "Be", "Be", "Te", "Te", "Te", "Te", "Be", "Be", "Be", "Be", "Te", "Te", "Te", "Te", "Be", "Be", "Be", "Be", "Te", "Te", "Te", "Te", "Be", "Be", "Ni", "As", "As", "Ni", "As", "Ni", "As", "As", "Ni", "As", "Ni", "Ni", "Ni", "As", "As", "As", "Ni", "Ni", "Ni", "As", "As", "As", "Ni", "Ni", "Ni", "As", "As", "As", "Ni", "Ni", "Ni", "As", "As", "As", "Ni", "Ni", "Ni", "As", "As", "As", "Ni", "Ni", "Ni", "As", "As", "As"], "cartesian_positions_angstrom": [[5.639, 7.294, -12.812], [2.749, 2.159, -12.782], [0.296, 4.736, -12.69], [1.76, 6.294, -11.802], [7.061, 0.769, -11.628], [6.69, 3.125, -11.873], [4.409, 3.505, -11.586], [4.084, 5.953, -11.512], [1.462, 0.527, -11.324], [0.927, 2.785, -11.349], [3.997, 0.422, -11.366], [6.378, 5.53, -11.093], [2.4, 4.336, -10.78], [5.495, 1.819, -10.142], [2.495, 6.022, -9.447], [6.052, 3.801, -8.563], [1.916, 0.128, -8.585], [5.909, 7.926, -8.514], [2.098, 3.938, -8.322], [7.92, 0.007, -7.139], [7.987, 3.962, -7.097], [3.965, 0.045, -7.119], [4.136, 4.005, -7.042], [4.011, 6.031, -5.662], [4.012, 2.002, -5.637], [-0.019, 6.0, -5.695], [0.0, 1.979, -5.655], [6.004, 2.001, -4.245], [6.004, 6.004, -4.245], [2.001, 2.001, -4.245], [2.001, 6.004, -4.245], [6.004, 4.002, -2.83], [6.004, 8.005, -2.83], [2.001, 4.002, -2.83], [2.001, 8.005, -2.83], [0.0, 0.0, -1.415], [0.0, 4.002, -1.415], [4.002, 0.0, -1.415], [4.002, 4.002, -1.415], [0.0, 2.001, 0.0], [0.0, 6.004, 0.0], [4.002, 2.001, 0.0], [4.002, 6.004, 0.0], [2.001, 6.004, 1.415], [2.001, 2.001, 1.415], [6.004, 6.004, 1.415], [6.004, 2.001, 1.415], [2.001, 8.005, 2.83], [2.001, 4.002, 2.83], [6.004, 8.005, 2.83], [6.004, 4.002, 2.83], [4.002, 4.002, 4.245], [4.002, 0.0, 4.245], [8.005, 4.002, 4.245], [8.005, 0.0, 4.245], [4.008, 6.016, 5.725], [4.004, 1.991, 5.645], [0.001, 6.015, 5.657], [-0.011, 1.987, 5.633], [1.99, 2.004, 7.039], [6.0, 1.927, 7.057], [6.064, 5.998, 7.136], [1.951, 6.116, 7.132], [5.976, 3.91, 8.432], [1.859, 4.017, 8.43], [2.101, 0.116, 8.544], [6.125, 7.994, 8.583], [3.937, 3.773, 9.669], [0.144, 0.812, 9.837], [7.836, 3.43, 10.142], [4.174, 0.173, 11.121], [7.059, 5.462, 11.28], [6.626, 7.903, 11.287], [1.606, 2.741, 11.417], [3.969, 2.526, 11.544], [3.685, 4.97, 11.515], [6.287, 2.228, 11.568], [1.366, 5.162, 11.697], [0.976, 7.455, 11.687], [5.244, 6.314, 12.654], [2.489, 0.952, 12.742], [7.767, 3.711, 12.803], [6.664, 7.834, 13.738], [3.949, 2.431, 13.937], [1.253, 5.109, 14.025], [3.684, 4.865, 13.959], [6.39, 2.192, 14.083], [1.04, 7.552, 14.109], [3.512, 7.32, 14.189], [0.814, 1.995, 14.234], [6.096, 4.628, 14.251], [2.308, 3.425, 15.454], [4.92, 0.791, 15.412], [7.566, 6.138, 15.407], [6.412, 2.236, 16.539], [1.076, 7.614, 16.522], [3.793, 4.972, 16.423], [0.787, 1.992, 16.709], [3.519, 7.343, 16.727], [6.177, 4.672, 16.709], [0.548, 4.374, 16.96], [3.182, 1.71, 16.972], [5.941, 7.134, 16.867], [4.732, 3.196, 17.97], [7.408, 0.574, 18.093], [1.994, 5.932, 17.974], [0.807, 2.001, 19.307], [3.503, 7.351, 19.211], [6.224, 4.71, 19.136], [3.205, 1.908, 19.414], [5.906, 7.098, 19.281], [0.723, 4.384, 19.432], [3.147, 4.34, 19.358], [5.612, 1.523, 19.629], [0.346, 6.826, 19.547]]}, "structure_relaxed_in_r2scan": {"lattice_angstrom": [[8.005, 0.0, 0.0], [0.0, 8.005, 0.0], [-3.803, 0.943, 33.515]], "species": ["Ni", "Ni", "Ni", "As", "As", "Ni", "As", "Ni", "Ni", "As", "As", "As", "Ni", "Ni", "Be", "Te", "Te", "Te", "Te", "Be", "Be", "Be", "Be", "Te", "Te", "Te", "Te", "Be", "Be", "Be", "Be", "Te", "Te", "Te", "Te", "Be", "Be", "Be", "Be", "Te", "Te", "Te", "Te", "Be", "Be", "Be", "Be", "Te", "Te", "Te", "Te", "Be", "Be", "Be", "Be", "Te", "Te", "Te", "Te", "Be", "Be", "Be", "Be", "Te", "Te", "Te", "Te", "Be", "Be", "Ni", "As", "As", "Ni", "As", "Ni", "As", "As", "Ni", "As", "Ni", "Ni", "Ni", "As", "As", "As", "Ni", "Ni", "Ni", "As", "As", "As", "Ni", "Ni", "Ni", "As", "As", "As", "Ni", "Ni", "Ni", "As", "As", "As", "Ni", "Ni", "Ni", "As", "As", "As", "Ni", "Ni", "Ni", "As", "As", "As"], "cartesian_positions_angstrom": [[5.664, 7.27, -12.832], [2.807, 2.09, -12.77], [0.321, 4.724, -12.714], [1.766, 6.278, -11.813], [7.06, 0.728, -11.598], [6.686, 3.068, -11.983], [4.435, 3.513, -11.584], [4.086, 5.958, -11.545], [1.446, 0.515, -11.371], [0.928, 2.784, -11.379], [4.02, 0.4, -11.367], [6.43, 5.49, -11.242], [2.409, 4.317, -10.782], [5.514, 1.845, -10.148], [2.41, 6.038, -9.473], [6.036, 3.812, -8.547], [1.911, 0.148, -8.599], [5.907, 7.936, -8.51], [2.078, 3.957, -8.342], [7.92, 0.013, -7.141], [7.962, 3.945, -7.085], [3.966, 0.057, -7.114], [4.138, 3.987, -7.035], [4.006, 6.033, -5.67], [4.006, 1.993, -5.633], [-0.024, 5.997, -5.699], [0.002, 1.968, -5.648], [6.004, 2.001, -4.245], [6.004, 6.004, -4.245], [2.001, 2.001, -4.245], [2.001, 6.004, -4.245], [6.004, 4.002, -2.83], [6.004, 8.005, -2.83], [2.001, 4.002, -2.83], [2.001, 8.005, -2.83], [0.0, 0.0, -1.415], [0.0, 4.002, -1.415], [4.002, 0.0, -1.415], [4.002, 4.002, -1.415], [0.0, 2.001, 0.0], [0.0, 6.004, 0.0], [4.002, 2.001, 0.0], [4.002, 6.004, 0.0], [2.001, 6.004, 1.415], [2.001, 2.001, 1.415], [6.004, 6.004, 1.415], [6.004, 2.001, 1.415], [2.001, 8.005, 2.83], [2.001, 4.002, 2.83], [6.004, 8.005, 2.83], [6.004, 4.002, 2.83], [4.002, 4.002, 4.245], [4.002, 0.0, 4.245], [8.005, 4.002, 4.245], [8.005, 0.0, 4.245], [3.991, 6.01, 5.719], [4.004, 1.993, 5.638], [-0.013, 6.016, 5.65], [-0.025, 1.98, 5.624], [1.977, 2.017, 7.006], [6.0, 1.919, 7.057], [6.051, 5.997, 7.12], [1.93, 6.117, 7.116], [5.975, 3.903, 8.435], [1.861, 4.014, 8.415], [2.073, 0.128, 8.495], [6.087, 7.976, 8.56], [3.929, 3.784, 9.697], [0.124, 0.772, 9.784], [7.86, 3.447, 10.098], [4.139, 0.167, 11.206], [7.05, 5.501, 11.279], [6.629, 7.945, 11.273], [1.67, 2.794, 11.348], [4.018, 2.569, 11.594], [3.673, 5.041, 11.498], [6.311, 2.241, 11.528], [1.36, 5.225, 11.76], [0.98, 7.514, 11.67], [5.241, 6.387, 12.67], [2.458, 1.03, 12.744], [7.772, 3.689, 12.725], [6.684, 7.871, 13.756], [3.936, 2.465, 13.96], [1.227, 5.1, 14.054], [3.665, 4.896, 13.945], [6.394, 2.226, 14.084], [1.045, 7.559, 14.102], [3.493, 7.351, 14.183], [0.818, 2.03, 14.221], [6.101, 4.656, 14.214], [2.304, 3.458, 15.481], [4.893, 0.818, 15.399], [7.541, 6.148, 15.4], [6.376, 2.224, 16.553], [1.046, 7.616, 16.521], [3.805, 5.004, 16.408], [0.74, 1.998, 16.672], [3.531, 7.358, 16.769], [6.195, 4.692, 16.757], [0.536, 4.377, 16.986], [3.136, 1.701, 17.017], [5.954, 7.183, 16.845], [4.69, 3.202, 17.934], [7.383, 0.593, 18.131], [1.967, 5.924, 17.956], [0.799, 1.993, 19.339], [3.478, 7.315, 19.237], [6.189, 4.661, 19.188], [3.183, 1.922, 19.462], [5.887, 7.063, 19.263], [0.707, 4.367, 19.467], [3.13, 4.353, 19.314], [5.59, 1.531, 19.594], [0.315, 6.812, 19.551]]}}], "notes_on_the_results": {"notes": ["the search could add or remove atoms at the chemical potentials given, as if from a reservoir, and the interface energy includes what that gained; had the two crystals been their only source, with pure elements left over, the same cells would give 1.12 J/m², or less if those elements reacted in turn"]}, "run_times": ["structure search with the learned potential PET-MAD (115 atoms): 654 s on 16 vCPUs (AMD EPYC).", "r²SCAN relaxation in our DFT code (115 atoms): 106 s on 16 vCPUs (AMD EPYC).", "r²SCAN single point in our DFT code (115 atoms): 647 s on 16 vCPUs (AMD EPYC)."]}